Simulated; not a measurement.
{"formula": "RbCuInBr6", "space_group": "P1", "property": "band gap", "method": {"name": "HSE06, without phonons or spin–orbit coupling", "program": "dft", "known_error": "In our tests on 44 magnetic insulators of 3d metals, HSE06 missed the measured gap, mostly an edge of absorption, by 0.7 eV on average, and was usually too wide."}, "notes": ["Whether the gap is direct is judged in the zone of the magnetic cell, which is twice as large as the crystal's primitive cell and folds its bands.", "HSE06 with spin–orbit coupling isn't set up here for magnets.", "Spin–orbit coupling, which is left out, may change this gap.", "The remaining notes are on the crystal's structure and ground state.", "r²SCAN+rVV10 can choose the wrong magnetic order, or give one to a crystal that really has none."], "caution": "The crystal's structure or ground state is in some doubt; see the notes after the results.", "structure": {"cell": {"a": 6.63, "b": 6.693, "c": 7.114, "alpha": 93.89, "beta": 97.98, "gamma": 110.38}, "sites": [["Rb", "1a", 0, 0, 0], ["Cu", "1a", 0.2158, 0.6823, 0.5517], ["In", "1a", 0.5947, 0.3667, 0.493], ["Br", "1a", 0.2749, 0.4637, 0.2872], ["Br", "1a", 0.337, 0.0629, 0.6822], ["Br", "1a", 0.5208, 0.6424, 0.7584], ["Br", "1a", 0.5732, 0.0805, 0.2241], ["Br", "1a", 0.89, 0.7044, 0.3618], ["Br", "1a", 0.9475, 0.4145, 0.7459]], "relaxed_in": "r²SCAN+rVV10", "starting_structure": "a calculated one from the Alexandria database"}, "values": {"band_gap_eV": 2.05, "gap_type": "indirect", "least_direct_gap_eV": 2.15, "band_gap_with_spin_orbit_eV": null, "sizes_of_the_largest_moments_within_atomic_spheres_μB": {"Cu": 0.57}}, "ground_state": {"method": "r²SCAN+rVV10", "program": "dft", "energy_above_hull_meV_per_atom": 49, "band_gap_eV": 0.87, "magnetic_order": "antiferromagnetic"}, "notes_on_the_results": {"notes": ["The remaining notes are on the crystal's structure and ground state.", "The crystal's relaxation moved far from the starting structure."]}, "run_times": {"this_property": ["HSE06 single point with band energies (18 atoms, 18 k-points, bands at 6 k-points, spin-polarised): 48 s on 32 vCPUs (Intel Xeon)."]}}